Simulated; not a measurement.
{"formula": "RbAgUSe3", "space_group": "Cmcm", "property": "electric field gradients and quadrupole couplings", "method": {"name": "r²SCAN+rVV10", "program": "dft", "known_error": "In our tests on 74 crystals, none a known magnet or with a U, 83 quadrupole couplings lay typically 10% from the measured ones, but small ones can be far off, and in four salts with nearly degenerate d orbitals Fe's Mössbauer splittings were mostly 1.6 to 3 times too large."}, "notes": ["The gradients are for atoms at rest. Vzz is the tensor's principal value of largest size. A coupling is the size of eQVzz/h, for the isotope's tabulated quadrupole moment Q (Stone, IAEA, INDC(NDS)-0833, 2021). A site's number counts its element's sites in the structure's order.", "Spin–orbit coupling is left out, which can move the gradients at and beside U. In our tests it moved some heavy elements' by next to nothing, and Bi's in Bi₂Se₃ by over half.", "The gradients are those of the magnetic state, whose order, uneven filling of the orbitals or slight distortion can give a site a gradient or an asymmetry that the structure's symmetry forbids. Where it makes a site's atoms differ, the largest is given. An NQR line leaves out the hyperfine field of that order, which would split it.", "The remaining notes are on the crystal's structure and ground state.", "A partly filled 5f shell has several states in r²SCAN, and a calculation can end in one that is up to 0.1 eV per atom above the lowest, with another gap and another ranking of the magnetic orders.", "The ground state's moments on uranium are the spins alone, without the orbital moments that spin–orbit coupling brings. The real moments on uranium, and their order, may be quite different, or they may vanish.", "r²SCAN puts the filled 5f levels of uranium too high and the empty ones too low, so the real gap may be much wider than r²SCAN's.", "With spin–orbit coupling a gap in r²SCAN+rVV10 is usually too narrow, so it needn't be nearer the real one than the gap without.", "r²SCAN+rVV10 can choose the wrong magnetic order, or give one to a crystal that really has none."], "caution": "Some of these results are doubtful; see the notes after them.", "structure": {"cell": {"a": 4.262, "b": 14.759, "c": 10.844}, "sites": [["Rb", "4c", 0, 0.2536, 0.25], ["Ag", "4c", 0, 0.5424, 0.25], ["U", "4a", 0, 0, 0], ["Se", "4c", 0, 0.9352, 0.25], ["Se", "8f", 0, 0.3731, 0.5408]], "relaxed_in": "r²SCAN+rVV10", "starting_structure": "a measured one from the Crystallography Open Database"}, "values": {"sites": {"Rb": {"Vzz_1e21_V_per_m2": 1.53, "asymmetry": 0.01, "Vzz_axis": "along a", "isotope": "87Rb", "quadrupole_coupling_size_MHz": 4.95, "highest_NQR_line_MHz": 2.47}, "Ag": {"Vzz_1e21_V_per_m2": -3.35, "asymmetry": 0.19}, "U": {"Vzz_1e21_V_per_m2": null}, "Se1": {"Vzz_1e21_V_per_m2": -6.18, "asymmetry": 0.91}, "Se2": {"Vzz_1e21_V_per_m2": 11.8, "asymmetry": 0.06}}}, "ground_state": {"method": "r²SCAN+rVV10", "program": "dft", "energy_above_hull_meV_per_atom": 0, "magnetic_order": "ferromagnetic", "kind_of_order_is_decided_in_this_method": false}, "notes_on_the_results": {"notes": ["In 10²¹ V/m², Vzz comes out as +12.8 (asymmetry 0.25) at U. That isn't given as a value, since the f shell may be partly filled, and this calculation can't be relied on for which of its orbitals are filled.", "Where the asymmetry is near 1, Vzz's sign and axis say little.", "The remaining notes are on the crystal's structure and ground state.", "The magnetic order is undecided, since the lowest states are too close to rank with confidence.", "The magnetic order is in doubt, since the runs that ranked the orders may have filled the orbitals differently."]}, "run_times": {"this_property": ["r²SCAN+rVV10 single point with electric field gradients (12 atoms, 120 k-points, spin-polarised): 4.0 min on 16 vCPUs (AMD EPYC)."]}}